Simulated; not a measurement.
{"fragment": "CH2CCHC", "formula": "C4H3", "face": "CoSi₂(110)", "about": "Part of a network of reactions for the thermal atomic layer deposition of CoSi2 on itself. The slab was cut from the crystal at rev-vdW-DF2's lattice (a = 5.349 Å), and is 7.6 Å thick, with its lowest 60% of atoms held and Co and Si outermost. In rev-vdW-DF2 its surface energy is 16% above that of the lowest face that was tried, (111), at chemical potentials midway between those of the film's equilibria with its two neighbouring solids. In rev-vdW-DF2's tests of this slab with Cl, CO and an adatom, a finer k-mesh than the energies' moved an energy of adsorption by up to 0.03 eV (1.8%), a wider cell (where the site was the same) by 0.02 eV (1.3%), and more held layers by 0.03 eV (1.8%), where the percentages are of those energies' mean size.", "method": "Plane-wave PAW DFT. rev-vdW-DF2 made the structures and vibrations, from starts that learned potentials proposed, and r²SCAN+rVV10, optB88-vdW and RPBE are single points on those structures. optB88-vdW is close kin to rev-vdW-DF2, so their agreement shows little, and RPBE has no dispersion, so it binds large fragments too weakly. A star marks what is adsorbed. Each fragment is alone in its cell on a clean face, where a film that grows is crowded and rough. Energies are electronic, with no zero-point energy unless they say so. The slab is Co30Si60, with its lowest 54 atoms held, in a cell of 1.21 nm² by 22.5 Å, with a dipole correction. Its k-mesh is 2×2 shifted for structures and 3×3 shifted for energies, which are extrapolated from a Gaussian smearing of 0.2 eV. Each energy had a search for lower electronic states. rev-vdW-DF2's also tested for a magnet, and the other methods have spin only where it found one. Free molecules and solids were relaxed in rev-vdW-DF2 too, in cells and meshes of their own, and each method has one cutoff for them and the slab. Atoms count as bonded within 1.22 times the sum of their covalent radii plus 0.1 Å, and hollows of different stacking aren't told apart. Wavenumbers are with the slab held still, so by the reduced mass the stretch of a bond to one of its atoms is too low, by up to about half where that atom is much the lighter.", "search": "The learned potential PET-MAD relaxed 112 starts, which were made by docking it at random sites. It then tried 64 changes to the lowest. Another learned potential relaxed 144 more starts. DFT relaxed 3 of the proposed structures.", "known_errors": ["Against 9 binding energies of H, O and small molecules on Ru, Rh and Ir, derived from measurements, the mean absolute error was 0.33 eV (29% of the mean size) in rev-vdW-DF2, 0.49 (43%) in r²SCAN+rVV10, 0.33 (29%) in optB88-vdW and 0.29 (25%) in RPBE. In rev-vdW-DF2, all of them were too strong. RPBE's error is mostly that of NH₃ and two alkanes, which it binds too weakly or not at all. In rev-vdW-DF2, 7 differences between them of over 0.2 eV (0.61 on average) were 25% off, and 100% had the right sign. So rev-vdW-DF2 missed our pass mark (0.2 eV and 25%, with differences under 50% off and 85% right in sign). Trends between faces are barely tested. No measured case had a halogen, a precursor or a large ligand, or was on Mo or a compound.", "A random 75 early fragments were searched again, about three times as hard and from another seed. In rev-vdW-DF2 that found a state over 0.1 eV lower (3% of a mean formation energy) in 6 of them, by at most 0.8 eV. The larger ones among them had had about 50 to 65 starts on PET-MAD, where later ones have 112."], "first_starts_that_became_something_else_on_PET-MAD": {"cyclo[C(CH2)CCH]*": 1}, "formation_energy_eV": {"reaction": "4 CH4(g) → CH2CCHC* + 6.5 H2(g)", "rev-vdW-DF2": 4.67, "r²SCAN+rVV10": 5.11, "optB88-vdW": 4.71, "RPBE": 6.01, "range": "1.34 eV, 26% of their mean size (0.44 eV without RPBE)", "signs": "agree"}, "in_rev-vdW-DF2": {"bonded": "C to 1 Co and 1 Si (×2); C to 1 Co", "bonds_to_the_slab_Å": {"C1–Si(s)": [1.87], "C1–Co(s)": [1.9], "C4–Si(s)": [1.89], "C4–Co(s)": [2.12], "C5–Co(s)": [2.11]}, "own_bonds_Å": {"C1–C2": 1.37, "C2–H3": 1.1, "C2–C4": 1.46, "C4–C5": 1.41, "C5–H6": 1.1, "C5–H7": 1.09}, "bader_charge_e": -1.78, "bader_charges_e": {"C1": -0.96, "C2": -0.05, "H3": 0.03, "C4": -0.74, "C5": -0.14, "H6": 0.04, "H7": 0.04}, "work_function_eV": {"clean": 5.09, "with_it": 4.88}, "d_band_centre_of_the_bonded_atoms_when_clean_eV": -1.17, "largest_move_of_a_slab_atom_Å": 0.21, "wavenumbers_cm-1": "198 221 260 320 394 416 491 531 628 696 760 872 905 1131 1199 1287 1418 1441 2924 3009 3090", "poses_and_their_eV_above_it_on_the_structures_mesh": [["C to 1 Co and 1 Si (×2); C to 1 Co", 0.0], ["C to 2 Si; C to 1 Co and 1 Si; C to 1 Co", 0.01], ["C to 1 Co and 1 Si; C to 1 Si (×2)", 0.31]], "structure_Å": "C1 0.00 0.00 1.06; C2 0.98 0.76 1.64; H3 0.72 1.62 2.28; C4 2.41 0.47 1.48; C5 3.42 1.16 2.20; H6 3.13 1.95 2.90; H7 4.36 0.67 2.44; Co(s) -1.64 -0.02 0.11; Si(s) 0.31 -1.52 0.01; Co(s) 3.47 1.76 0.18; Si(s) 2.92 -0.64 0.04"}, "run_times": ["a search for a fragment's poses with the learned potential PET-MAD (97 atoms): 594 s on 16 vCPUs (AMD EPYC).", "relaxations with a learned potential, and not DFT (97 atoms): 24 s on one shared H100.", "rev-vdW-DF2 relaxation of a slab, 4 runs (90 to 97 atoms): 25 to 327 s each on 16 vCPUs (AMD EPYC, Intel Xeon).", "rev-vdW-DF2 single point on a slab, with a search for lower electronic states, 4 runs (90 to 97 atoms): 28 to 536 s each on 16 vCPUs (AMD EPYC, Intel Xeon).", "r²SCAN+rVV10 single point on a slab, with a search for lower electronic states, 2 runs (90 to 97 atoms): 228 to 234 s each on 16 vCPUs (AMD EPYC, Intel Xeon).", "optB88-vdW single point on a slab, with a search for lower electronic states, 2 runs (90 to 97 atoms): 46 to 54 s each on 16 vCPUs (AMD EPYC, Intel Xeon).", "RPBE single point on a slab, with a search for lower electronic states, 2 runs (90 to 97 atoms): 45 to 50 s each on 16 vCPUs (AMD EPYC, Intel Xeon).", "rev-vdW-DF2 force constants of an adsorbate by finite differences in the DFT code, 2 runs (97 atoms): 296 to 307 s each on 16 vCPUs (AMD EPYC)."]}